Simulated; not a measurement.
{"formula": "CsLiO", "space_group": "Cmce", "property": "one free layer's structure and bands, and the energy to peel it off the crystal", "method": {"name": "r²SCAN+rVV10, with HSE06 for the gap that is marked so", "program": "dft", "known_error": "In our tests its exfoliation energies lay within the wide scatter of measurements for three crystals and 35% under the one measurement for a fourth, the gaps of 11 monolayers were on average a fifth narrower than tunnelling spectra give on a substrate (which itself narrows them), and the ionisation energies of three dichalcogenides were within 0.15 eV of the usual values on a substrate, so that with the narrow gaps their affinities came out 0.4 to 0.6 eV too large, while wide-gap BN's ionisation energy was 1.5 eV too small. Those tests were all without HSE06."}, "notes": ["Energies are for each Å² that the layer has in the crystal.", "The layer's values leave out spin–orbit coupling.", "The layer was relaxed with about 14 Å of vacuum between its images, keeping its symmetry, and wasn't tested for distortions or unstable vibrations. Its cell is converged to about 0.3% by its stress, with any steps made between relaxations in fixed cells.", "The space group and the ground state are the bulk crystal's, as are the sizes of the errors in the later notes, though their warnings about the method hold for the layer too.", "The remaining notes are on the crystal's structure and ground state.", "The gap in r²SCAN+rVV10 is typically 20 to 30% too narrow, by our tests."], "caution": "Some of these results are doubtful; see the notes after them.", "values": {"exfoliation_energy_meV_per_Å2": 15.5, "exfoliation_energy_meV_per_atom": 54, "layer_band_gap_eV": 1.31, "layer_gap_is_direct": null, "layer_least_direct_gap_eV": 1.32, "layer_least_direct_gap_at": "Γ", "layer_band_gap_hse06_eV": 1.78, "layer_ionisation_energy_eV": 1.97, "layer_electron_affinity_eV": 0.67, "layer_magnetic_order": "none", "layer_thickness_between_outermost_nuclei_Å": 3.63, "layer_strain_when_freed_percent": {"least": -2.1, "greatest": -1.9}, "layer_spacing_in_the_crystal_Å": 5.54, "shortest_contact_between_layers_Å": 3.8}, "structure": {"free_layer": {"layer_group_in_its_standard_setting": "p4/mbm", "cell": {"a": 6.34, "b": 6.34, "gamma": 90.0}, "columns": ["element", "x", "y", "height_Å"], "atoms": [["Cs", 0.0, 0.0, -1.816], ["Cs", 0.5, 0.5, -1.816], ["Cs", 0.0, 0.0, 1.816], ["Cs", 0.5, 0.5, 1.816], ["Li", 0.1204, 0.3796, 0.0], ["Li", 0.3796, 0.8796, 0.0], ["Li", 0.6204, 0.1204, 0.0], ["Li", 0.8796, 0.6204, 0.0], ["O", 0.1726, 0.6726, 0.0], ["O", 0.3274, 0.1726, 0.0], ["O", 0.6726, 0.8274, 0.0], ["O", 0.8274, 0.3274, 0.0]], "relaxed_in": "r²SCAN+rVV10"}, "bulk_crystal": {"cell": {"a": 11.084, "b": 6.464, "c": 6.476}, "sites": [["Cs", "8d", 0.16, 0, 0], ["Li", "8f", 0, 0.1211, 0.3785], ["O", "8f", 0, 0.1709, 0.6699]], "relaxed_in": "r²SCAN+rVV10", "starting_structure": "a calculated one from the Alexandria database"}}, "ground_state": {"method": "r²SCAN+rVV10", "program": "dft", "energy_above_hull_meV_per_atom": 25, "magnetic_order": "none"}, "notes_on_the_results": {"notes": ["The layer's gap comes out indirect, with its valence top at a point 0.2 of the way from Γ to M and its conduction bottom at Γ, but by under 0.1 eV, too little for the method to settle.", "In HSE06, by the DFT code, at the same positions and without spin–orbit coupling, the layer's gap is 1.78 eV, direct or nearly so. The crystal's gap in HSE06 is 3.80 eV.", "The lowest empty level lies so near the vacuum's that it may be a diffuse state, which spreads out from the layer's faces. Its depth, and so the gap and the affinity, can depend much on the functional.", "The shortest contact between the crystal's layers is Cs–Cs, which may be partly a chemical bond, unlike those in the van der Waals crystals of our tests.", "The remaining notes are on the crystal's structure and ground state.", "Learned potentials relaxed some other structures of this formula and put them higher, and DFT didn't calculate them, so one may still be lower."]}, "run_times": {"this_property": ["r²SCAN+rVV10 single point, 5 runs (12 atoms): from 10 s to 21 s (both of those: 80 k-points) on 4 vCPUs (Intel Xeon), summing to 78 s.", "r²SCAN+rVV10 relaxation in a fixed cell, 3 runs (12 atoms, 16 k-points, cell with vacuum): from 17 s (4 steps) to 43 s (5 steps) on 4 vCPUs (Intel Xeon), summing to 90 s.", "r²SCAN+rVV10 single point with band energies (12 atoms, 16 k-points, bands at 30 k-points, cell with vacuum): 8 s on 16 vCPUs (Intel Xeon).", "r²SCAN+rVV10 single point with band energies, 3 runs (12 atoms, 16 k-points, cell with vacuum): from 20 s (bands at 4 k-points) to 31 s (bands at 15 k-points) on 4 vCPUs (Intel Xeon), summing to 73 s.", "HSE06 single point with band energies (12 atoms, 36 k-points, bands at 1 k-point): 26 s on 32 vCPUs (Intel Xeon).", "HSE06 single point (12 atoms, 36 k-points): 5 s on 16 vCPUs (AMD EPYC).", "Together these used 33 vCPU-minutes."]}}